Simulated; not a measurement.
{"formula": "Y2InGe2", "space_group": "Cmmm", "property": "plasma frequency and Fermi velocity", "method": {"name": "r²SCAN", "program": "The DFT code and BoltzTraP2 26.3.1", "known_error": "In our tests on 28 metals, its plasma frequencies missed the measured ones by 13% in the median and were mostly too high, most of all in the magnets Fe and FeSn, at 1.7 and 2.6 times the measured."}, "notes": ["BoltzTraP2 interpolated the bands from 2049 irreducible k-points. The sums over the Fermi surface are at 300 K, without spin–orbit coupling. The plasma frequency is Drude's, unscreened. All electrons are taken to have one mean free path λ, which isn't calculated. Correlations that make electrons heavier are left out."], "caution": "The crystal's structure or ground state is in some doubt; see the notes after the results.", "values": {"plasma_frequency_eV": 3.78, "rms_fermi_velocity_1e5_m_per_s": 6.06, "resistivity_times_mean_free_path_1e-16_ohm_m2": 22.9, "lowest_plasma_frequency_eV": 3.42, "highest_plasma_frequency_eV": 4.23, "resistivity_times_mean_free_path_along_best_axis_1e-16_ohm_m2": 18.4, "resistivity_times_mean_free_path_along_worst_axis_1e-16_ohm_m2": 27.1}, "structure": {"cell": {"a": 3.867, "b": 14.712, "c": 4.121}, "sites": [["Y", "4i", 0, 0.1361, 0], ["In", "2c", 0.5, 0, 0.5], ["Ge", "4j", 0, 0.3054, 0.5]], "relaxed_in": "r²SCAN", "starting_structure": "a calculated one from the Alexandria database"}, "ground_state": {"method": "r²SCAN", "program": "dft", "energy_above_hull_meV_per_atom": 77, "magnetic_order": "none"}, "notes_on_the_results": {"notes": ["The plasma frequency is 4.23 eV along a, 3.63 along c and 3.42 along b, with a root mean square of 3.78. On their own k-mesh, these sums have 0.35 states per eV and atom at the Fermi level.", "The resistivity times λ is 18.4 × 10⁻¹⁶ Ω m² along a, 25.3 along c and 27.1 along b, with a harmonic mean of 22.9.", "The remaining notes are on the crystal's structure and ground state.", "The crystal lies 77 meV per atom above another structure of this formula, one from the Materials Project in space group P4/mbm."]}, "run_times": {"this_property": ["r²SCAN single point with band energies, 5 runs (5 atoms, 400 k-points): from 12 s (bands at 132 k-points) to 32 s (bands at 320 k-points) on 4 vCPUs (Intel Xeon), summing to 1.8 min.", "r²SCAN single point with band energies, 2 runs (5 atoms, 400 k-points): 16 s (bands at 774 k-points) and 29 s (bands at 2,049 k-points) on 16 vCPUs (Intel Xeon).", "BoltzTraP2, band interpolation and Boltzmann transport, 4 runs (5 atoms, 3 bands): from 6 s (132 irreducible k-points) to 29 s (2,049 irreducible k-points) on 4 vCPUs (Intel Xeon), summing to 52 s.", "Together these used 23 vCPU-minutes."]}}